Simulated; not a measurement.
{"formula": "GeSi", "crystal": "ordered SiGe", "space_group": "F-43m", "property": "how much a point defect lowers the lattice thermal conductivity", "of": {"defect": "Au on Ge's site", "site": "4a (0, 0, 0)", "charge": -1, "unpaired_electrons": 0, "guest's_distance_from_that_site_in_r²SCAN_Å": 0.0, "masses_amu": {"Au": 197.0, "Ge": 72.6}, "1e20_per_cm3_as_percent_of_the_atoms": 0.21}, "series": ["Defects on Ge's site in ordered SiGe, at a charge of −1, as scatterers of heat", "Au on Ge's site in ordered SiGe, at each charge, as a scatterer of heat", "Au on Ge's site in different crystals, at a charge of −1, as a scatterer of heat"], "method": {"programs": "VASP 6.6.1 for the forces, phono3py 4.13 for three-phonon scattering and the Boltzmann equation, FourPhonon 1.3 for four-phonon scattering, and our own scripts for the sum over the three lowest branches, isotope scattering (by Tamura's formula), relaxations, force constants and T-matrix", "steps": ["The defect's spin and starting structure were taken from a separate search of ours in VASP, among several structures. By that search's energies in r²SCAN, set against HSE06's band edges, this is its stable charge for Fermi levels from 0.57 to 0.99 eV above the valence-band top, in a gap of 1.09 eV.", "It was relaxed in r²SCAN in supercells of 64 and 216 sites, and from r²SCAN's structure in HSE06 and in PBEsol in 64, each at that method's own lattice constants, in a uniform background charge. Since one k-point can distort a defect in the small supercell, r²SCAN relaxed it there with 4 symmetric ones, and the force that one alone then leaves was taken out of the other two methods' first relaxations. Its distances and stretching constants are given for the large supercell in r²SCAN, and for the small one in the other two.", "In each of those, force constants were calculated for the guest and its first neighbours, and for any far-moved or spin-bearing atoms and their neighbours, by moves of ±0.02 Å, with symmetry used for equivalent atoms. In r²SCAN's small supercell that was done for the nearest 17 atoms, out to about the second neighbours, and every method takes the outer ones' part from there. HSE06 and PBEsol take the change from the small supercell to the large one from r²SCAN. Further out, to about 11 Å, the change in the force constants comes from the defect's strain and the pure crystal's third-order constants.", "Each phonon's rate of scattering is the T-matrix's, which holds to all orders for one defect in an endless crystal (after Mingo and others, 2010). It's averaged over the defect's orientations, multiplied by the concentration, and added to the phonon's other rates. A rate that is given for a frequency is a weighted mean over the phonons within about 12% of it, each scaled to it as the fourth power (or within about 20% and as the square, for the pure crystal's). So near a sharp resonance it can be far from the rate at that very frequency. Mass and bonds interfere, so their separate parts don't add up to the whole. A resonance here is a frequency at which one scattering channel's phase shift rises through an odd multiple of π/2, where that channel scatters as strongly as it can. It may be sharp or very broad, and is counted only if the shift goes on by at least 0.1π before it falls back. The shifts are found with the crystal's spectrum smoothed over about 0.2% of its highest frequency, so a resonance that needs a sharper feature of that spectrum, such as a flat band's edge, isn't counted. In 200 tests on coarser grids of frequencies and wavevectors, 96% gave the same result within 3%. In the others the lowest resonance moved by up to 60%, or was found on only one grid.", "The pure crystal was relaxed in each method, at 0 K and with no thermal expansion. HSE06's was relaxed in r²SCAN with the hybrid's change in the forces and stress added, as found in a supercell of 64 atoms.", "Its harmonic force constants come from moving each atom by ±0.02 Å, in r²SCAN in a supercell of 216 atoms. HSE06's and PBEsol's are those, plus the method's own difference from r²SCAN in 64 atoms. Each supercell has one k-point, away from Γ, and a cutoff of 420 eV. The host's Ge has its d shell in the PAW core. The dipoles' long-range part has VASP's Born charges in PBEsol, and the electronic permittivity in r²SCAN from our DFT code.", "Its third- and fourth-order constants were fitted to the forces in small, randomly shaken supercells, in r²SCAN and in PBEsol. HSE06 has no fit of its own. It takes r²SCAN's, with the third order multiplied by 1.01, the ratio of the two methods' cubic forces in one shaken supercell.", "The conductivity is the lattice's alone, with three-phonon, four-phonon and natural isotope scattering, and is a mean over directions unless one is named. Relaxation times were summed over a mesh of 29,791 wavevectors, except in the three lowest branches, which our own script summed over 6,000 distinct ones that crowd towards Γ. There the three- and four-phonon rates are interpolated, with the three-phonon ones near Γ calculated on meshes two and four times as fine. For longer waves than were calculated, both are taken to fall as the square of the frequency. What the full solution of the Boltzmann equation adds to the relaxation times' result was taken from a mesh of 9,261 wavevectors, and the tunnelling between branches was added."], "known_error": "This method missed our pass mark against measurements at 300 K. For 11 impurities that give few free carriers, r²SCAN's added thermal resistivity is typically off by a factor of 1.6, either way, where the mark was 1.5. The worst three are off by 2.5 to 3, and the conductivity itself typically by 22%. Of 21 pairs of their samples that differ clearly, 15 are in the right order. A twelfth impurity gave no result. It's much worse for dopants that give free carriers. For five in Si, 3C-SiC and GaN, the measured added resistivity is typically four times r²SCAN's, and can be far more, probably because the carriers' own scattering is left out. So these values aren't those of a crystal with that many free carriers. The change in the force constants is cut off beyond the nearest atoms, in every method alike. Against r²SCAN's own forces for a frozen sound wave, on ten dopants, that put the bonds' part of the scattering off by about 10% in the middle of the acoustic band, and by a typical factor of 1.5 (2.7 at worst) at the lowest frequencies tested, either way. Against published calculations of 12 defects, r²SCAN's added resistivity is within 40% for nine. For three shallow dopants it's about two to four times smaller than theirs, which we haven't explained."}, "results": {"r²SCAN": {"mean_conductivity_at_300_K_without_free_carriers_W_per_m_K": {"pure": 128, "1e17 per cm³": 124, "1e18 per cm³": 108, "1e19 per cm³": 71.9, "1e20 per cm³": 31.8, "1e21 per cm³": 11.0}, "defects_per_cm3_that_lower_it_by": {"a tenth": 5e+17, "half": 1.5e+19}, "with_1e20_defects_per_cm3": {"fall_at_300_K_percent": 75, "added_thermal_resistivity_at_300_K_m_K_per_kW": 24, "conductivity_at_300_K_with_part_of_the_scattering_W_per_m_K": {"the change of mass alone": 48.2, "the change of the bonds alone": 39.6}, "other_conductivities_W_per_m_K": {"at 200 K": {"pure": 194, "with_defects": 43.2}, "at 400 K": {"pure": 95.0, "with_defects": 26.4}, "at 600 K": {"pure": 61.1, "with_defects": 20.4}, "with boundaries that limit free paths to 20 nm, at 300 K": {"pure": 10.5, "with_defects": 6.89}, "with boundaries that limit free paths to 100 nm, at 300 K": {"pure": 29.5, "with_defects": 12.3}, "with boundaries that limit free paths to 1000 nm, at 300 K": {"pure": 73.1, "with_defects": 17.7}}, "below_which_half_of_the_heat_is_carried_by_relaxation_times_at_300_K": {"frequency_THz": {"pure": 2.1}, "free_path_nm": {"pure": 780}}, "mean_scattering_rates_of_phonons_at_300_K_per_ns": {"0.5 THz": {"by_the_defects": 0.14, "by_their_mass_alone": 0.03, "by_their_bonds_alone": 0.1, "in_the_pure_crystal": 0.74}, "1 THz": {"by_the_defects": 3.6, "by_their_mass_alone": 0.65, "by_their_bonds_alone": 2.2, "in_the_pure_crystal": 1.9}, "1.5 THz": {"by_the_defects": 70, "by_their_mass_alone": 6.2, "by_their_bonds_alone": 22, "in_the_pure_crystal": 2.6}, "2 THz": {"by_the_defects": 300, "by_their_mass_alone": 83, "by_their_bonds_alone": 150, "in_the_pure_crystal": 4.0}, "3 THz": {"by_the_defects": 98, "by_their_mass_alone": 56, "by_their_bonds_alone": 80, "in_the_pure_crystal": 22}, "4 THz": {"by_the_defects": 77, "by_their_mass_alone": 38, "by_their_bonds_alone": 58, "in_the_pure_crystal": 33}}}, "lowest_resonance": {"frequency_THz": 1.8}, "the_guest's_neighbours": [{"to": "4 Si", "distance_Å": 2.38, "stretching_constant_eV_per_Å2": 7.0}], "Ge's_neighbours_in_the_pure_crystal": [{"to": "4 Si", "distance_Å": 2.4, "stretching_constant_eV_per_Å2": 7.3}], "principal_stiffnesses_against_moving_that_atom_alone_eV_per_Å2": {"Au": [8.6, 12.2, 12.2], "Ge in the pure crystal": [12.7, 12.7, 12.7]}}, "HSE06": {"mean_conductivity_at_300_K_without_free_carriers_W_per_m_K": {"pure": 133, "1e17 per cm³": 130, "1e18 per cm³": 113, "1e19 per cm³": 75.5, "1e20 per cm³": 33.4, "1e21 per cm³": 11.5}, "defects_per_cm3_that_lower_it_by": {"a tenth": 5.2e+17, "half": 1.6e+19}, "with_1e20_defects_per_cm3": {"fall_at_300_K_percent": 75, "added_thermal_resistivity_at_300_K_m_K_per_kW": 22, "conductivity_at_300_K_with_part_of_the_scattering_W_per_m_K": {"the change of mass alone": 51.3, "the change of the bonds alone": 41.3}, "other_conductivities_W_per_m_K": {"at 200 K": {"pure": 203, "with_defects": 45.6}, "at 400 K": {"pure": 99.5, "with_defects": 27.7}, "at 600 K": {"pure": 64.4, "with_defects": 21.4}, "with boundaries that limit free paths to 20 nm, at 300 K": {"pure": 10.7, "with_defects": 7.02}, "with boundaries that limit free paths to 100 nm, at 300 K": {"pure": 30.5, "with_defects": 12.5}, "with boundaries that limit free paths to 1000 nm, at 300 K": {"pure": 75.5, "with_defects": 18.0}}, "below_which_half_of_the_heat_is_carried_by_relaxation_times_at_300_K": {"frequency_THz": {"pure": 2.2}, "free_path_nm": {"pure": 810}}, "mean_scattering_rates_of_phonons_at_300_K_per_ns": {"0.5 THz": {"by_the_defects": 0.14, "by_their_mass_alone": 0.029, "by_their_bonds_alone": 0.11, "in_the_pure_crystal": 0.68}, "1 THz": {"by_the_defects": 3.7, "by_their_mass_alone": 0.63, "by_their_bonds_alone": 2.4, "in_the_pure_crystal": 1.9}, "1.5 THz": {"by_the_defects": 75, "by_their_mass_alone": 6.0, "by_their_bonds_alone": 24, "in_the_pure_crystal": 2.6}, "2 THz": {"by_the_defects": 280, "by_their_mass_alone": 79, "by_their_bonds_alone": 170, "in_the_pure_crystal": 3.8}, "3 THz": {"by_the_defects": 99, "by_their_mass_alone": 56, "by_their_bonds_alone": 84, "in_the_pure_crystal": 22}, "4 THz": {"by_the_defects": 79, "by_their_mass_alone": 38, "by_their_bonds_alone": 60, "in_the_pure_crystal": 30}}}, "lowest_resonance": {"frequency_THz": 1.8}, "the_guest's_neighbours": [{"to": "4 Si", "distance_Å": 2.38, "stretching_constant_eV_per_Å2": 6.9}], "Ge's_neighbours_in_the_pure_crystal": [{"to": "4 Si", "distance_Å": 2.4, "stretching_constant_eV_per_Å2": 7.7}], "principal_stiffnesses_against_moving_that_atom_alone_eV_per_Å2": {"Au": [8.0, 12.4, 12.4], "Ge in the pure crystal": [13.1, 13.1, 13.1]}}, "PBEsol": {"mean_conductivity_at_300_K_without_free_carriers_W_per_m_K": {"pure": 107, "1e17 per cm³": 104, "1e18 per cm³": 90.0, "1e19 per cm³": 60.8, "1e20 per cm³": 27.9, "1e21 per cm³": 9.33}, "defects_per_cm3_that_lower_it_by": {"a tenth": 4.8e+17, "half": 1.6e+19}, "with_1e20_defects_per_cm3": {"fall_at_300_K_percent": 74, "added_thermal_resistivity_at_300_K_m_K_per_kW": 26, "conductivity_at_300_K_with_part_of_the_scattering_W_per_m_K": {"the change of mass alone": 45.1, "the change of the bonds alone": 33.1}, "other_conductivities_W_per_m_K": {"at 200 K": {"pure": 168, "with_defects": 37.6}, "at 400 K": {"pure": 77.5, "with_defects": 23.0}, "at 600 K": {"pure": 48.1, "with_defects": 17.5}, "with boundaries that limit free paths to 20 nm, at 300 K": {"pure": 9.7, "with_defects": 6.35}, "with boundaries that limit free paths to 100 nm, at 300 K": {"pure": 26.1, "with_defects": 11.1}, "with boundaries that limit free paths to 1000 nm, at 300 K": {"pure": 61.0, "with_defects": 15.7}}, "below_which_half_of_the_heat_is_carried_by_relaxation_times_at_300_K": {"frequency_THz": {"pure": 1.9}, "free_path_nm": {"pure": 840}}, "mean_scattering_rates_of_phonons_at_300_K_per_ns": {"0.5 THz": {"by_the_defects": 0.26, "by_their_mass_alone": 0.038, "by_their_bonds_alone": 0.21, "in_the_pure_crystal": 0.9}, "1 THz": {"by_the_defects": 8.4, "by_their_mass_alone": 0.87, "by_their_bonds_alone": 5.3, "in_the_pure_crystal": 2.1}, "1.5 THz": {"by_the_defects": 300, "by_their_mass_alone": 11, "by_their_bonds_alone": 86, "in_the_pure_crystal": 2.7}, "2 THz": {"by_the_defects": 180, "by_their_mass_alone": 150, "by_their_bonds_alone": 180, "in_the_pure_crystal": 7.5}, "3 THz": {"by_the_defects": 79, "by_their_mass_alone": 32, "by_their_bonds_alone": 68, "in_the_pure_crystal": 34}, "4 THz": {"by_the_defects": 72, "by_their_mass_alone": 33, "by_their_bonds_alone": 61, "in_the_pure_crystal": 35}}}, "lowest_resonance": {"frequency_THz": 1.6}, "the_guest's_neighbours": [{"to": "4 Si", "distance_Å": 2.37, "stretching_constant_eV_per_Å2": 7.1}], "Ge's_neighbours_in_the_pure_crystal": [{"to": "4 Si", "distance_Å": 2.41, "stretching_constant_eV_per_Å2": 7.2}], "principal_stiffnesses_against_moving_that_atom_alone_eV_per_Å2": {"Au": [8.7, 12.0, 12.0], "Ge in the pure crystal": [12.0, 12.0, 12.0]}}}, "agreement": "At 300 K, 1e20 of these defects per cm³ lower the mean conductivity by 75% in r²SCAN, 75% in HSE06 and 74% in PBEsol. So the methods agree closely on the added resistivity, whose largest value is 1.18 times the smallest. Beside that of the Ge that it replaces, the guest's mean stiffness is 14% lower in r²SCAN, 17% lower in HSE06 and 9% lower in PBEsol. In r²SCAN and HSE06 the changes of mass and of the bonds scatter about equally; in PBEsol the change of the bonds alone scatters more than that of mass. The lowest resonance is at 1.8 THz in r²SCAN, 1.8 THz in HSE06 and 1.6 THz in PBEsol.", "structure": {"host": {"cell_in_Å": {"r²SCAN": {"a": 5.553}, "HSE06": {"a": 5.546}, "PBEsol": {"a": 5.56}}, "sites_in_r²SCAN": [["Ge", "4a", 0.0, 0.0, 0.0], ["Si", "4c", 0.25, 0.25, 0.25]], "starting_structure": "a calculated one from the Materials Project"}, "the_guest's_place_in_r²SCAN_as_fractions_of_the_cell": [0.0, 0.0, 0.0], "nearby_atoms_in_r²SCAN_in_Å_from_the_guest_with_x_along_a_and_y_in_the_plane_of_a_and_b": [["Au", 0.0, 0.0, 0.0], ["Si", 1.23, 1.44, 1.44], ["Si", -1.23, -1.44, 1.44], ["Si", -1.23, 1.44, -1.44], ["Si", 1.23, -1.44, -1.44], ["Ge", 2.71, 2.75, 0.03], ["Ge", -2.71, -2.75, 0.03], ["Ge", -2.71, 0.03, -2.75], ["Ge", 2.71, 0.03, 2.75], ["Ge", 2.71, -2.75, -0.03], ["Ge", 2.71, -0.03, -2.75], ["Ge", -2.71, 2.75, -0.03], ["Ge", -2.71, -0.03, 2.75], ["Ge", 0.01, 2.85, -2.85], ["Ge", 0.01, -2.85, 2.85], ["Ge", -0.01, -2.85, -2.85], ["Ge", -0.01, 2.85, 2.85]]}, "notes": {"on all the methods": ["These values are for this defect alone, spread at random, with no clusters or precipitates. The higher concentrations may be far more than the crystal can dissolve.", "A charged defect comes with free carriers or with other defects that balance its charge, and their own scattering is left out, as is any heat that carriers conduct. For a shallow dopant, the free carriers can scatter more than the dopant does.", "Spin–orbit coupling is left out.", "In r²SCAN, the added resistivity at 1e20 per cm³ changes by 1.9% without the finest mesh of wavevectors, by relaxation times, and by 1.6% if the second neighbours' own force constants come from the strain alone.", "The real material's atoms are disordered, which scatters phonons strongly. This ordered model conducts much better, so a defect lowers its conductivity by a larger share.", "The pure crystal's own force constants and scattering rates were calculated once beforehand, in 105 core-hours, which the runs below leave out.", "VASP prints its BRMIX warning once in a charged cell's first, rough run, since that starts from neutral atoms' density. That one is harmless."], "on r²SCAN": ["Its highest filled level lies only 0.36 eV below the lowest empty one of that spin. The force constants are sensitive to that gap, and phonons may also scatter by exciting the electrons, which is left out.", "Left free, it lost some of the symmetry of r²SCAN's structure in the small supercell, but gained only 21 meV by that. The single k-point lacks that symmetry too and is the likely cause, so it was relaxed again with the symmetry held, and that is the structure used."], "on HSE06": ["Force constants that should be equal differ from their mean by up to 0.80 eV/Å², or 6% of a host atom's stiffness, so they are rough."], "on PBEsol": ["Force constants that should be equal differ from their mean by up to 0.98 eV/Å², or 8% of a host atom's stiffness, so they are rough.", "Its highest filled level lies only 0.10 eV below the lowest empty one of that spin. The force constants are sensitive to that gap, and phonons may also scatter by exciting the electrons, which is left out.", "Relaxed with one k-point, it left r²SCAN's structure. So it was relaxed again with 4 symmetric ones, from both structures. The lower result is used, or that from r²SCAN's if they lie within 3 meV. That structure lies within 0.01 Å of r²SCAN's."]}, "run_times": ["r²SCAN relaxation in VASP, 3 runs (64 to 216 atoms): 438 to 1,284 s each on 32 vCPUs (AMD EPYC, Intel Xeon).", "r²SCAN relaxation in VASP (64 atoms): 63 s on 16 vCPUs (AMD EPYC).", "r²SCAN force constants in VASP, 2 runs (64 atoms): 655 to 2,082 s each on 16 vCPUs (AMD EPYC, Intel Xeon).", "the change in the force constants, and the supercell's stability, 9 runs: 1 to 2 s each on 4 vCPUs (AMD EPYC, Intel Xeon).", "r²SCAN force constants in VASP, 5 runs (216 atoms): 921 to 1,530 s each on 32 vCPUs (AMD EPYC, Intel Xeon).", "the T-matrix, and the Boltzmann equation in phono3py, 3 runs: 245 to 405 s each on 16 vCPUs (AMD EPYC, Intel Xeon).", "the scattering's phase shifts, for any resonances, 3 runs: 69 to 99 s each on 16 vCPUs (AMD EPYC, Intel Xeon).", "HSE06 relaxation in VASP (64 atoms): 591 s on 16 vCPUs (Intel Xeon).", "HSE06 force constants in VASP, 2 runs (64 atoms): 1,418 to 1,706 s each on 16 vCPUs (AMD EPYC).", "PBEsol relaxation in VASP, 4 runs (64 atoms): 28 to 400 s each on 16 vCPUs (AMD EPYC, Intel Xeon).", "PBEsol force constants in VASP, 3 runs (64 atoms): 203 to 301 s each on 16 vCPUs (AMD EPYC).", "PBEsol relaxation in VASP, 3 runs (64 atoms): 115 to 318 s each on 32 vCPUs (AMD EPYC, Intel Xeon)."]}